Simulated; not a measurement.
{"formula": "Ce2TaMoN6", "space_group": "P2_1/c", "property": "plasma frequency and Fermi velocity", "method": {"name": "r²SCAN", "program": "The DFT code and BoltzTraP2 26.3.1", "known_error": "In our tests on 28 metals, its plasma frequencies missed the measured ones by 13% in the median and were mostly too high, most of all in the magnets Fe and FeSn, at 1.7 and 2.6 times the measured."}, "notes": ["BoltzTraP2 interpolated the bands from 237 irreducible k-points. The sums over the Fermi surface are at 300 K, without spin–orbit coupling. The plasma frequency is Drude's, unscreened. All electrons are taken to have one mean free path λ, which isn't calculated. Correlations that make electrons heavier are left out.", "Where Ce's 4f states lie at the Fermi level, their correlation can make the real velocity and plasma frequency far lower.", "The remaining notes are on the crystal's structure and ground state.", "r²SCAN leaves the 4f electron of trivalent Ce at the Fermi level, which can make an insulator a metal. A partly filled 4f shell has several states in r²SCAN, and a calculation can end in one that is up to 0.1 eV per atom above the lowest."], "values": {"plasma_frequency_eV": 2.33, "rms_fermi_velocity_1e5_m_per_s": 2.52, "resistivity_times_mean_free_path_1e-16_ohm_m2": 24.4, "lowest_plasma_frequency_eV": 2.13, "highest_plasma_frequency_eV": 2.46, "resistivity_times_mean_free_path_along_best_axis_1e-16_ohm_m2": 22.7, "resistivity_times_mean_free_path_along_worst_axis_1e-16_ohm_m2": 27.3}, "structure": {"cell": {"a": 5.544, "b": 5.653, "c": 9.638, "beta": 125.05}, "sites": [["Ce", "4e", 0.2559, 0.05, 0.75], ["Ta", "2a", 0, 0, 0], ["Mo", "2d", 0.5, 0, 0.5], ["N", "4e", 0.1632, 0.0239, 0.2526], ["N", "4e", 0.247, 0.6958, 0.0462], ["N", "4e", 0.3519, 0.2011, 0.0472]], "relaxed_in": "r²SCAN", "starting_structure": "a calculated one from the Alexandria database"}, "ground_state": {"method": "r²SCAN", "program": "dft", "energy_above_hull_meV_per_atom": 24, "magnetic_order": "none"}, "notes_on_the_results": {"notes": ["The plasma frequency is 2.46 eV along c, 2.39 along b and 2.13 normal to the bc plane, with a root mean square of 2.33. On their own k-mesh, these sums have 0.41 states per eV and atom at the Fermi level.", "The resistivity times λ is 22.7 × 10⁻¹⁶ Ω m² at 11° from c, 23.5 along b and 27.3 at 11° from the normal to the bc plane, with a harmonic mean of 24.4."]}, "run_times": {"this_property": ["r²SCAN single point with band energies, 3 runs (20 atoms, 200 k-points): from 17 s (bands at 320 k-points) to 38 s (bands at 237 k-points) on 16 vCPUs, summing to 83 s.", "BoltzTraP2, band interpolation and Boltzmann transport, 2 runs (20 atoms): 4 s (14 bands, 88 irreducible k-points) and 5 s (15 bands, 237 irreducible k-points) on 4 vCPUs (AMD EPYC).", "Together these used 23 vCPU-minutes."]}}